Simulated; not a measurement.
{"material": "ZrO2 with Y on 12.5% of the cation sites and compensating vacancies on 3.12% of the O sites, as a (001) film at -2% biaxial strain", "wanted": "its permittivity, stiffness and piezoelectric constants", "series": ["ZrO2 with 2n Y on cation sites and n anion vacancies, in a cell of 32 formula units, as a (001) film at -2% strain: the number n changes", "Fluorite oxides with 4 Y on cation sites and 2 anion vacancies, in a cell of 32 formula units, as a (001) film at -2% strain: the host changes", "ZrO2 with 4 X on cation sites and 2 anion vacancies, in a cell of 32 formula units, as a (001) film at -2% strain: the element X changes", "ZrO2 with 4 Y on cation sites and 2 anion vacancies, in a cell of 32 formula units, as a (001) film: the strain changes"], "method": "Plane-wave PAW DFT in our DFT code, at 0 K, in a neutral periodic cell of 32 formula units, Zr28Y4O62, with a smooth cutoff centred at 570 eV (510 in HSE06). Structures were searched with the learned potential PET-MAD, and relaxed on the forces of r²SCAN+rVV10. The cations are in one fixed quasi-random arrangement. Vacancies and guest anions are on the lowest sites that a search of each stress-free phase found. The search for the tetragonal phase leans against forms in which Hf and Zr lose their eighth bond, so such a form can lie lower. The film is a bulk cell with no surfaces, whose plane is held at this strain from the same composition's stress-free polar phase (positive is tensile). It can stretch and shear out of that plane. The other phases are clamped to that plane, each in the lowest of the orientations that fit it best. One that wasn't found may last in an orientation that fits less well. Values in r²SCAN, PBEsol and LDA are each relaxed again in that functional, on its own lattice. Gaps are between the last filled and the first empty level on four k-points that include Γ, after a search for lower electronic states, and HSE06's are on the r²SCAN+rVV10 structures. Optical permittivities and Born charges are by perturbation theory, on k-points that our DFT code refines. The ions' harmonic response, the stiffness and the Berry phases are by finite differences on the k-point (¼, ¼, ¼).", "definitions": "Permittivities are relative and at fixed strain, stiffnesses are at fixed field, and piezoelectric constants are the proper ones. All are those of one domain, with no part from moving walls, hopping defects or a change of phase. Axes 1, 2 and 3 are x, y and z, which lie along or near each cell's a, b and c. In the polar phase a is the long axis, and c points along the polarisation as counted from the fluorite structure. The tetragonal phase has a cell like the fluorite's, and its fourfold axis is that of its largest shift, which is usually a. d33f is along the normal of the film, with the plane across it clamped. A mean is a third of the trace. Stiffnesses are the slopes of the stress in the strained state, and C13 is that of σ3. The effective polar frequency is that at which one vibration with all the Born charges' strength would give the ions' part of the permittivity. The shifts are means along axis 3, for a field or a strain along it, and linearity is tested only there. Coordinations are Hoppe's effective ones.", "known_errors": ["Mean errors of r²SCAN+rVV10 against measurements at room temperature, with marks that were set beforehand: monoclinic and polar fluorites' static permittivity, 17% on 4 values (mark 25%); bulk yttria-stabilised zirconia's static permittivity, 21% on 4 values (mark 20%) and 44% on 1 change with doping, which misses; doped tetragonal and cubic films' static permittivity, 41% on 6 values (mark 25%), which misses; yttria-stabilised zirconia's optical permittivity, 9% on 1 value (mark 10%).", "For HfO2 and its alloys alone, the sizes were off by these amounts: static permittivity −31 to +145% (8 values).", "For ZrO2 and its alloys alone, the sizes were off by these amounts: static permittivity −11 to +27% (6 values); optical permittivity +9% (1 value).", "Laboratories differ by up to about half on these permittivities. Stiffnesses, piezoelectric constants, strained films and uncompensated vacancies weren't checked against measurements.", "Against denser k-meshes, in one or two doped cells, the semilocal permittivities, stiffnesses and e33 moved by 0.2% at most, and the shears' e by under 2%, but the one k-point splits tetragonal HfO2's two equal principal values by up to 6%.", "In 16 polar cells VASP, along our DFT code's patterns of shifts, differed on average by 2.9% in the ions' part of ε33, 3.7% in e33 and 0.6% in C33.", "In 3 doped hafnias, the standard deviation between two or three quasi-random arrangements was 0 to 2% in the monoclinic phase's mean static permittivity, 1 to 5% in the polar one's, 18 to 39% in the tetragonal one's and 7 to 43% in e33.", "In 5 doped zirconias, the standard deviation between two or three quasi-random arrangements was 0 to 1% in the monoclinic phase's mean static permittivity, 1 to 10% in the polar one's, 2 to 7% in the tetragonal one's and 3 to 32% in e33."], "doubts": ["Some of these results are doubtful; see the notes after them."], "phases": {"polar orthorhombic (Pca2₁)": {"mean_static_permittivity": {"r²SCAN+rVV10": 31.5, "r²SCAN": 27.3, "PBEsol": 32.0}, "static_permittivity_normal_to_the_film": {"r²SCAN+rVV10": 50.9, "r²SCAN": 37.7, "PBEsol": 49.6}, "static_permittivity_11_22_33": {"r²SCAN+rVV10": [19.4, 24.3, 50.9], "r²SCAN": [19.8, 24.4, 37.7], "PBEsol": [20.5, 25.9, 49.6]}, "mean_optical_permittivity": {"r²SCAN+rVV10": 4.86, "r²SCAN": 4.84, "PBEsol": 5.3}, "e33_C_per_m2": {"r²SCAN+rVV10": 0.73, "r²SCAN": 0.29, "PBEsol": 0.7}, "e31_C_per_m2": {"r²SCAN+rVV10": 3.86, "r²SCAN": 1.54, "PBEsol": 3.65}, "e32_C_per_m2": {"r²SCAN+rVV10": -2.4, "r²SCAN": -1.56, "PBEsol": -1.96}, "e15_C_per_m2": {"r²SCAN+rVV10": 0.3, "r²SCAN": 0.23, "PBEsol": 0.29}, "e24_C_per_m2": {"r²SCAN+rVV10": 1.09, "r²SCAN": 1.01, "PBEsol": 1.12}, "d33f_pm_per_V": {"r²SCAN+rVV10": 1.75, "r²SCAN": 0.69, "PBEsol": 1.72}, "C11_C22_C33_GPa": {"r²SCAN+rVV10": [318, 379, 411], "r²SCAN": [351, 380, 408], "PBEsol": [308, 369, 398]}, "C23_C13_C12_GPa": {"r²SCAN+rVV10": [161, 117, 207], "r²SCAN": [154, 121, 186], "PBEsol": [157, 117, 195]}, "C44_C55_C66_GPa": {"r²SCAN+rVV10": [67, 68, 108], "r²SCAN": [68, 69, 108], "PBEsol": [62, 65, 103]}, "gap_eV": {"r²SCAN+rVV10": 3.94, "r²SCAN": 3.97, "PBEsol": 3.5, "HSE06": 5.02}, "lattice_constants_A": {"r²SCAN+rVV10": [5.177, 4.999, 5.225], "r²SCAN": [5.192, 5.01, 5.236], "PBEsol": [5.163, 4.988, 5.213]}, "no_value": {"LDA": "It relaxed to a structure nearer to the tetragonal phase. It ended 0.19 Å rms from the pure tetragonal phase, with 0 atoms over 0.7 Å from its sites, and 14% of the way to the polar phase."}, "what_explains_them_in_r²SCAN+rVV10": {"angles_deg": [89.5, 89.8, 90.0], "volume_per_cation_site_A3": 33.81, "density_g_per_cm3": 5.989, "by_element": {"Y": {"coordination": 6.9, "bond_A": 2.283, "bader_charge_e": 2.25, "mean_born_charge_e": 4.01, "shift_against_O_pm_per_MV_per_cm": 8.19, "shift_against_O_pm_per_percent_of_strain": 0.23}, "Zr": {"coordination": 6.5, "bond_A": 2.122, "bader_charge_e": 2.67, "mean_born_charge_e": 5.3, "shift_against_O_pm_per_MV_per_cm": 12.13, "shift_against_O_pm_per_percent_of_strain": 0.31}, "O": {"coordination": 3.4, "bond_A": 2.134, "bader_charge_e": -1.35, "mean_born_charge_e": -2.65}}, "mean_stress_in_the_plane_GPa": -8.8, "anions'_mean_polar_shift_A": 0.237, "vacancies'_and_guest_anions'_sites": [{"what": "anion vacancy", "bonded_sites": ["Zr", "Zr", "Zr"], "nearest_dopant_A": 3.5, "nearest_vacancy_A": 6.9}, {"what": "anion vacancy", "bonded_sites": ["Zr", "Zr", "Zr"], "nearest_dopant_A": 4.4, "nearest_vacancy_A": 6.9}], "effective_polar_frequency_per_cm": 258, "ions'_part_of_the_permittivity_33": {"linear": 46.0, "between fields of ±1 MV/cm": 214.8}, "with_the_ions_clamped": {"e33_C_per_m2": 0.56, "C33_GPa": 444}, "ions'_part_of_e33_C_per_m2": {"linear": 0.17, "between strains of ±0.5%": 0.37}}}, "tetragonal (P4₂/nmc)": {"orientation": "It has its fourfold axis along the film's normal.", "mean_static_permittivity": {"r²SCAN+rVV10": 32.2, "r²SCAN": 35.5, "PBEsol": 34.8, "LDA": 30.3}, "static_permittivity_normal_to_the_film": {"r²SCAN+rVV10": 24.2, "r²SCAN": 24.6, "PBEsol": 26.1, "LDA": 25.8}, "static_permittivity's_principal_values": {"r²SCAN+rVV10": [24.2, 33.9, 38.4], "r²SCAN": [24.5, 37.0, 45.0], "PBEsol": [26.1, 36.7, 41.7], "LDA": [25.8, 31.8, 33.4]}, "mean_optical_permittivity": {"r²SCAN+rVV10": 4.95, "r²SCAN": 4.92, "PBEsol": 5.41, "LDA": 5.41}, "gap_eV": {"r²SCAN+rVV10": 4.38, "r²SCAN": 4.41, "PBEsol": 3.85, "LDA": 3.83, "HSE06": 5.53}, "lattice_constants_A": {"r²SCAN+rVV10": [5.177, 4.999, 5.182], "r²SCAN": [5.192, 5.01, 5.205], "PBEsol": [5.163, 4.988, 5.162], "LDA": [5.115, 4.955, 5.106]}, "share_of_Hf_and_Zr_with_eight_bonds_of_those_that_vacancies_allow": {"r²SCAN+rVV10": 0.95, "r²SCAN": 0.9, "PBEsol": 0.95, "LDA": 0.95}, "what_explains_them_in_r²SCAN+rVV10": {"angles_deg": [90.1, 90.0, 90.0], "volume_per_cation_site_A3": 33.53, "density_g_per_cm3": 6.038, "by_element": {"Y": {"coordination": 7.8, "bond_A": 2.321, "bader_charge_e": 2.26, "mean_born_charge_e": 3.99, "shift_against_O_pm_per_MV_per_cm": 0.56}, "Zr": {"coordination": 6.8, "bond_A": 2.151, "bader_charge_e": 2.69, "mean_born_charge_e": 5.4, "shift_against_O_pm_per_MV_per_cm": 0.75}, "O": {"coordination": 3.5, "bond_A": 2.168, "bader_charge_e": -1.36, "mean_born_charge_e": -2.69}}, "mean_stress_in_the_plane_GPa": -3.4, "anions'_mean_tetragonal_shift_along_a_b_c_A": [0.07, 0.05, 0.17], "vacancies'_and_guest_anions'_sites": [{"what": "anion vacancy", "bonded_sites": ["Zr", "Zr", "Zr", "Zr"], "nearest_dopant_A": 4.2, "nearest_vacancy_A": 6.3}, {"what": "anion vacancy", "bonded_sites": ["Zr", "Zr", "Zr", "Zr"], "nearest_dopant_A": 4.1, "nearest_vacancy_A": 6.3}], "effective_polar_frequency_per_cm": 257, "ions'_part_of_the_permittivity_33": {"linear": 19.3, "between fields of ±1 MV/cm": 19.4}}}, "monoclinic (P2₁/c)": {"orientation": "It has its long axis (when stress-free) along the film's normal and its twofold axis in the film's plane.", "mean_static_permittivity": {"r²SCAN+rVV10": 18.5, "r²SCAN": 18.9, "PBEsol": 19.3, "LDA": 18.2}, "static_permittivity_normal_to_the_film": {"r²SCAN+rVV10": 16.4, "r²SCAN": 16.7, "PBEsol": 17.0, "LDA": 16.1}, "static_permittivity's_principal_values": {"r²SCAN+rVV10": [16.2, 19.1, 20.1], "r²SCAN": [16.5, 19.6, 20.5], "PBEsol": [16.9, 19.9, 21.1], "LDA": [16.0, 18.7, 20.0]}, "mean_optical_permittivity": {"r²SCAN+rVV10": 4.73, "r²SCAN": 4.7, "PBEsol": 5.14, "LDA": 5.13}, "gap_eV": {"r²SCAN+rVV10": 4.04, "r²SCAN": 4.07, "PBEsol": 3.57, "LDA": 3.54, "HSE06": 5.14}, "lattice_constants_A": {"r²SCAN+rVV10": [5.177, 4.999, 5.41], "r²SCAN": [5.192, 5.01, 5.431], "PBEsol": [5.163, 4.988, 5.406], "LDA": [5.115, 4.955, 5.361]}, "what_explains_them_in_r²SCAN+rVV10": {"angles_deg": [97.6, 90.3, 90.0], "volume_per_cation_site_A3": 34.7, "density_g_per_cm3": 5.835, "by_element": {"Y": {"coordination": 6.6, "bond_A": 2.263, "bader_charge_e": 2.24, "mean_born_charge_e": 3.97, "shift_against_O_pm_per_MV_per_cm": 0.54}, "Zr": {"coordination": 6.4, "bond_A": 2.117, "bader_charge_e": 2.67, "mean_born_charge_e": 5.24, "shift_against_O_pm_per_MV_per_cm": 0.47}, "O": {"coordination": 3.3, "bond_A": 2.129, "bader_charge_e": -1.35, "mean_born_charge_e": -2.62}}, "mean_stress_in_the_plane_GPa": -8.7, "vacancies'_and_guest_anions'_sites": [{"what": "anion vacancy", "bonded_sites": ["Y", "Zr", "Zr"], "nearest_dopant_A": 2.0, "nearest_vacancy_A": 5.4}, {"what": "anion vacancy", "bonded_sites": ["Zr", "Zr", "Zr"], "nearest_dopant_A": 3.5, "nearest_vacancy_A": 5.4}], "effective_polar_frequency_per_cm": 355, "ions'_part_of_the_permittivity_33": {"linear": 11.8, "between fields of ±1 MV/cm": 11.8}}}}, "changes": {"from": "ZrO2 with Y on 12.5% of the cation sites and compensating vacancies on 3.12% of the O sites, as a (001) film at 0% biaxial strain", "the polar phase's static permittivity normal to the film": {"r²SCAN+rVV10": 19.7, "r²SCAN": 6.9, "PBEsol": 18.3, "methods_agree_on_the_sign": "yes"}, "the polar phase's e33, in C/m²": {"r²SCAN+rVV10": 1.75, "r²SCAN": 1.13, "PBEsol": 1.67, "methods_agree_on_the_sign": "yes"}, "the polar phase's d33 with its plane clamped, in pm/V": {"r²SCAN+rVV10": 4.46, "r²SCAN": 2.94, "PBEsol": 4.39, "methods_agree_on_the_sign": "yes"}, "the monoclinic phase's static permittivity normal to the film, with its long axis (when stress-free) along the film's normal and its twofold axis in the film's plane": {"r²SCAN+rVV10": -0.3, "r²SCAN": -0.5, "PBEsol": -0.4, "LDA": -0.3, "methods_agree_on_the_sign": "yes"}}, "r²SCAN+rVV10_structure_of_the_polar_phase": {"cell_A": [[10.354, 0.0, 0.0], [0.0, 9.999, 0.0], [0.034, 0.093, 10.449]], "fractional_positions": {"Y": "0.9906 0.9936 0.9924; 0.7597 0.4922 0.7378; 0.4963 0.4879 0.4950; 0.5123 0.2538 0.2458", "Zr": "0.9809 0.9940 0.5008; 0.9974 0.7652 0.7449; 0.0135 0.7608 0.2480; 0.9838 0.4945 0.0001; 0.9919 0.4939 0.4945; 0.0157 0.2614 0.7489; 0.0176 0.2604 0.2474; 0.7607 0.9955 0.7509; 0.7668 0.9906 0.2505; 0.7325 0.7629 0.0037; 0.7296 0.7594 0.5003; 0.7658 0.4934 0.2466; 0.7377 0.2639 0.0001; 0.7542 0.2579 0.4813; 0.4848 0.9953 0.0041; 0.4724 0.9702 0.4945; 0.5162 0.7594 0.7606; 0.5151 0.7544 0.2501; 0.4830 0.4956 0.0040; 0.5130 0.2609 0.7674; 0.2648 0.9893 0.7528; 0.2627 0.9917 0.2560; 0.2442 0.7643 0.0153; 0.2277 0.7530 0.5077; 0.2729 0.4770 0.7388; 0.2651 0.4910 0.2553; 0.2336 0.2633 0.0068; 0.2379 0.2534 0.4984", "O": "0.8587 0.8553 0.8706; 0.8731 0.8548 0.6211; 0.8658 0.8565 0.3751; 0.8800 0.8532 0.1283; 0.9429 0.5955 0.8254; 0.8273 0.5939 0.5540; 0.9344 0.5924 0.3150; 0.8198 0.5949 0.0699; 0.8747 0.3499 0.8739; 0.8942 0.3552 0.6143; 0.8764 0.3618 0.3673; 0.8831 0.3590 0.1237; 0.9326 0.0872 0.8023; 0.8072 0.0887 0.5728; 0.9240 0.1018 0.3347; 0.8178 0.1009 0.0848; 0.6143 0.8997 0.8775; 0.6197 0.9068 0.6259; 0.6122 0.8838 0.3765; 0.6313 0.9002 0.1276; 0.6665 0.6578 0.8425; 0.5864 0.6512 0.6038; 0.6788 0.6543 0.3306; 0.5670 0.6625 0.0787; 0.6097 0.3983 0.8738; 0.6307 0.3372 0.6158; 0.6350 0.3893 0.3668; 0.6350 0.4018 0.1168; 0.6824 0.1611 0.8211; 0.6699 0.1359 0.3472; 0.5698 0.1637 0.0556; 0.3657 0.8639 0.8832; 0.3738 0.8473 0.6300; 0.3633 0.8447 0.3812; 0.3840 0.8601 0.1322; 0.3921 0.6111 0.8375; 0.3206 0.5926 0.5794; 0.4300 0.5898 0.3147; 0.3192 0.5979 0.0832; 0.3691 0.3566 0.8772; 0.3824 0.3487 0.6348; 0.3627 0.3539 0.3774; 0.3771 0.3644 0.1203; 0.4293 0.0909 0.8258; 0.3403 0.0968 0.5857; 0.4204 0.0820 0.3398; 0.3230 0.0991 0.0859; 0.1264 0.8529 0.8661; 0.1269 0.8966 0.6238; 0.1128 0.8937 0.3766; 0.1390 0.8928 0.1289; 0.0761 0.6476 0.5987; 0.1754 0.6530 0.3378; 0.0731 0.6612 0.0684; 0.1249 0.4041 0.8703; 0.1378 0.3879 0.6191; 0.1189 0.3903 0.3733; 0.1319 0.4021 0.1247; 0.1751 0.1477 0.8373; 0.0739 0.1530 0.5756; 0.1772 0.1546 0.3294; 0.0748 0.1660 0.0826"}}, "notes_on_the_results": {"doubts": ["Of two searches for the stress-free polar phase, before any neutral vacancy was added, the less distorted cell was kept, which lay 15% of the way to another phase or variant. The other, at 28%, was 20 meV per formula unit lower in r²SCAN+rVV10.", "The polar phase's ions don't respond linearly to fields of ±1 MV/cm in r²SCAN+rVV10, so its linear values may hold only for much smaller ones.", "The polar phase's ions don't respond linearly to strains of ±0.5% in r²SCAN+rVV10, so its linear values may hold only for much smaller ones.", "The methods disagree widely on the polar phase's e33, in C/m²: from 0.29 to 0.73."]}, "run_times": ["one phase's search with PET-MAD, and its r²SCAN+rVV10 relaxations in our DFT code, 3 runs (94 atoms): 1,100 to 1,685 s each on 4 vCPUs (AMD EPYC).", "one phase's search with PET-MAD, and its r²SCAN+rVV10 relaxations in our DFT code, 3 runs (94 atoms): 1,841 to 2,904 s each on 8 vCPUs (AMD EPYC).", "one phase's r²SCAN+rVV10 relaxations in our DFT code as a clamped film, with starts and steps from PET-MAD, 3 runs (94 atoms): 199 to 435 s each on 8 vCPUs (AMD EPYC, Intel Xeon).", "r²SCAN+rVV10 relaxations and responses to fields and strains, for 3 phases, in our DFT code (94 atoms): 3,405 s on 16 vCPUs (Intel Xeon 6975P-C).", "the phases relaxed again in r²SCAN, in our DFT code, with steps from PET-MAD (94 atoms): 175 s on 8 vCPUs (Intel Xeon).", "r²SCAN relaxations and responses to fields and strains, for 3 phases, in our DFT code (94 atoms): 3,234 s on 16 vCPUs (Intel Xeon).", "the phases relaxed again in PBEsol, in our DFT code, with steps from PET-MAD (94 atoms): 320 s on 8 vCPUs (Intel Xeon).", "PBEsol relaxations and responses to fields and strains, for 3 phases, in our DFT code (94 atoms): 5,019 s on 16 vCPUs (Intel Xeon).", "the phases relaxed again in LDA, in our DFT code, with steps from PET-MAD (94 atoms): 296 s on 8 vCPUs (Intel Xeon).", "LDA relaxations and responses to fields and strains, for 2 phases, in our DFT code (94 atoms): 732 s on 16 vCPUs (Intel Xeon).", "HSE06 single points in our DFT code, with a search for lower electronic states (94 atoms): 23 s on one H100."]}